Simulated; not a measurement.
{"formula": "BaCd2As2", "space_group": "P-3m1", "property": "point defect", "of": {"defect": "Er on Cd's site"}, "method": {"name": "r²SCAN+rVV10 supercell at one k-point, searched from several starting structures in PBEsol, corrected for its size, and set against HSE06's band edges, with the 4f electrons of Er held in the core, as many as Er³⁺ has", "program": "VASP 6.6.1, with our DFT code for the band edges and the permittivity, and pydefect 0.10.1 for the correction", "known_error": "This sort of defect wasn't checked systematically, but donors' levels deeper than 0.1 eV were 0.4 eV from measured ones on average, and anion vacancies' 0.6 eV; any level at which the 4f shell of Er gains or loses an electron is missing, and so is any charge that needs one; formation energies were 0.5 eV off for Schottky and Frenkel pairs, nearly all in halides, and a like calculation of neutral oxygen vacancies was 0.8 eV off."}, "notes": ["Charges from +1 to −1 were calculated, in a supercell of 50 atoms whose images lie 11.0 Å apart. There, at one mean-value k-point, away from Γ, VASP relaxed ten defect structures with PBEsol, and then, with r²SCAN+rVV10, the best at each charge that the defect held. A relaxation stops, often at its first step in the second functional, once it is predicted to gain under 4 meV more in the first or 8 meV in the second, and that gain is counted. One that runs out of steps may have up to 50 meV left. The size correction (after Kumagai and Oba) uses a static permittivity of 19 to 23 by axis.", "Only the nearest neighbours are listed, so longer bonds may be left out."], "caution": "Some of these results are doubtful; see the notes after them.", "values": {"host_band_gap_eV": 0.98, "stable_charges": [1, 0], "transition_levels": [{"charges": "+1/0", "above_valence_band_eV": 0.98, "below_conduction_band_eV": 0.01, "kind": "shallow donor"}], "formation_energy_with_fermi_level_at_valence_band_top_eV": {"+1": 0.15, "0": 1.13}, "formation_energy_with_fermi_level_in_mid_gap_eV": 0.65, "growth_for_these_energies": {"favours_the_defect": "most", "chemical_potentials_from_elements_at_0_K_eV": {"Er": -2.62, "Cd": -0.06}, "in_equilibrium_with": ["solid ErAs from the Materials Project", "solid BaCd₁₁ from the Materials Project", "solid Ba₂CdAs₂ from the Materials Project"]}}, "structure": {"cell": {"a": 4.521, "c": 7.688}, "sites": [["Ba", "1a", 0, 0, 0], ["Cd", "2d", "1/3", "2/3", 0.3708], ["As", "2d", "1/3", "2/3", 0.7367]], "relaxed_in": "r²SCAN+rVV10", "starting_structure": "a calculated one from the Materials Project"}, "ground_state": {"method": "r²SCAN+rVV10", "program": "our DFT code", "energy_above_hull_meV_per_atom": 0, "magnetic_order": "none"}, "notes_on_the_results": {"notes": ["Aligned by the mean electrostatic potential, HSE06's valence-band top lies 0.16 eV below r²SCAN+rVV10's, and its conduction-band bottom 0.15 eV above r²SCAN+rVV10's, whose gap is 0.68 eV with the supercell's settings. Unless it is said below, a deep level stays put while those edges move, so its depth changes by that edge's shift.", "The level (+1/0) is shallow: no deeper state of its electron was found by a search that began in PBEsol, and a hydrogen-like model with a calculated band mass of 0.12 free-electron masses binds it by under 0.01 eV.", "At a charge of +1, it has 4 As at 2.72 to 2.76 Å and 3 Cd at 3.29 Å, where Cd had 4 As at 2.74 to 2.81 Å and 3 Cd at 3.28 Å.", "The 4f electrons of Er are held in the core, so any band edge, level or trapping that they would bring is left out. At a charge of −1 the extra electrons spread widely from each of the search's usual starting structures that settled in PBEsol, whose conduction band lies too low. So four distorted starting structures were relaxed again at a k-point where that band lies 0.64 eV higher. None gave a settled structure with those electrons localised in the gap. A DX centre isn't ruled out.", "The remaining notes are on the crystal's structure and ground state.", "Learned potentials relaxed some other structures of this formula and put them higher, and DFT didn't calculate them, so one may still be lower.", "At its size, the gap in r²SCAN+rVV10 is typically 20 to 40% too narrow, by our tests, and can be under half the real one."]}, "run_times": {"this_property": ["Our DFT code, r²SCAN single point, 2 runs (5 atoms): 4 s (75 k-points) and 6 s (320 k-points) on 4 vCPUs (AMD EPYC).", "Our DFT code, r²SCAN single point with band energies, 5 runs (5 atoms, 196 k-points): from 5 s (bands at 6 k-points) to 11 s (bands at 118 k-points) on 4 vCPUs (AMD EPYC), summing to 35 s.", "Our DFT code, HSE06 single point with band energies (5 atoms, 144 k-points, bands at 1 k-point): 22 s on 16 vCPUs (AMD EPYC).", "Our DFT code, r²SCAN single point with band energies (5 atoms, 196 k-points, bands at 4 k-points): 13 s on 4 vCPUs (Intel Xeon).", "Our DFT code, r²SCAN DFPT Γ-point phonons, permittivity and Born charges with their ground state (5 atoms, 320 k-points, 845-point k-mesh for the density and further k-points of its own for the field's response): 42 s on 16 vCPUs (AMD EPYC).", "pydefect, finite-size charge corrections, 9 runs: 2 to 3 s each on 4 vCPUs (AMD EPYC), summing to 21 s.", "Its runs, timed or not, include those on the perfect crystal, and any on an element, but not those behind its hull of competing phases."]}}